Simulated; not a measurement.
{"formula": "TlNpSnCl6", "space_group": "P-31c", "property": "band gap", "method": {"name": "HSE06, without phonons or spin–orbit coupling", "program": "dft", "known_error": "We have no test on such magnets, and in our tests on four magnetic dioxides of actinides HSE06 missed the measured gap by 0.3 eV on average."}, "notes": ["Whether the gap is direct is judged in the zone of the magnetic cell, which is twice as large as the crystal's primitive cell and folds its bands.", "Spin–orbit coupling, which is left out, splits a partly filled f shell, and may change this gap markedly.", "The remaining notes are on the crystal's structure and ground state.", "A partly filled 5f shell has several states in r²SCAN, and a calculation can end in one that is up to 0.1 eV per atom above the lowest, with another gap and another ranking of the magnetic orders.", "The ground state's moments on neptunium are the spins alone, without the orbital moments that spin–orbit coupling brings. The real moments on neptunium, and their order, may be quite different, or they may vanish.", "r²SCAN puts the filled 5f levels of neptunium too high and the empty ones too low, so the real gap may be much wider than r²SCAN's, as it was by 1.5 to 2 eV in our tests of three dioxides.", "r²SCAN+rVV10 can choose the wrong magnetic order, or give one to a crystal that really has none."], "caution": "The crystal's structure or ground state is in some doubt; see the notes after the results.", "values": {"band_gap_eV": 3.69, "gap_type": "indirect, but nearly direct", "least_direct_gap_eV": 3.72, "band_gap_with_spin_orbit_eV": null}, "structure": {"cell": {"a": 7.363, "c": 12.649}, "sites": [["Tl", "2b", 0, 0, 0], ["Np", "2c", "1/3", "2/3", 0.25], ["Sn", "2d", "2/3", "1/3", 0.25], ["Cl", "12i", 0.0086, 0.3719, 0.1297]], "relaxed_in": "r²SCAN+rVV10", "starting_structure": "a calculated one from the Alexandria database"}, "ground_state": {"method": "r²SCAN+rVV10", "program": "dft", "energy_above_hull_meV_per_atom": 92, "band_gap_eV": 1.87, "band_gap_with_spin_orbit_eV": 1.73, "magnetic_order": "antiferromagnetic", "kind_of_order_is_decided_in_this_method": false}, "notes_on_the_results": {"notes": ["HSE06 with spin–orbit coupling isn't set up here for magnets. The change that the coupling makes in r²SCAN+rVV10 would leave a gap of 3.54 eV, but what it does to this partly filled shell there needn't hold in HSE06.", "The remaining notes are on the crystal's structure and ground state.", "The magnetic order is undecided, since the states that were compared may fill their orbitals differently.", "In its magnetic order, a distortion strains the crystal by up to 0.7% and shifts atoms by up to 0.04 Å, which is averaged out in the structure that is given.", "The ground state's band edges weren't searched for again with spin–orbit coupling, so its gap with that may be too wide."]}, "run_times": {"this_property": ["HSE06 single point with band energies, 2 runs (36 atoms, 8 k-points, bands at 4 k-points, spin-polarised): 1.9 to 2.4 h each on 32 vCPUs (Intel Xeon).", "PBEsol+U single point, 2 runs (36 atoms, 2 k-points, spin-polarised): 76 s to 2.6 min each on 4 vCPUs (Intel Xeon).", "PBEsol+U single point (36 atoms, 2 k-points, spin-polarised): 2.5 min on 16 vCPUs (Intel Xeon).", "PBEsol+U search for the lowest filling of the orbitals (36 atoms, 2 k-points, spin-polarised, light settings): 17 min on 4 vCPUs (Intel Xeon).", "Together these used 138 vCPU-hours."]}}